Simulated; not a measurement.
{"material": "amorphous Al₆₀Si₄₀ oxynitride with 35% N", "family": "silicate, aluminate and oxynitride glasses", "design": {"Al": 60, "Mg": 0, "Sr": 0, "La": 0, "Y": 0, "Sc": 0, "Ta": 0, "Ti": 0, "nitrogen": 35}, "nominal_atomic_percent": {"Al": 24.52, "Si": 16.35, "O": 38.44, "N": 20.7}, "method": "A learned potential (a NEP fitted to r²SCAN) cooled 16 melts of about 400 atoms from 3705 K at 7 K/ps in LAMMPS. Anions were kept from pairing in the melts, and any percentage of N in the name is of the anions. The densities and neighbours are the potential's, at 300 K, over the 16 that stayed amorphous. The mean coordination counts the anions around a cation, which lie within 2.4 Å of Al and 2.1 Å of Si, or 0.1 Å more for nitrogen. The neighbours are counted in the same way. The rest are means over small cells, which the potential quenched faster. r²SCAN in the DFT code relaxed the atoms without spin, in a cell whose volume the potential had set, and HSE06 was run on the result. A gap lies between a cell's highest filled and lowest empty levels at Γ, so tail and defect states count. The formation energy is from the elements' crystals and O₂ and N₂ molecules, with no correction. The quench is many orders of magnitude faster than any real melt's, and the glass has no hydrogen or pores, so a deposited film may be denser or lighter. This composition may crystallise, unmix or lose nitrogen when it is really melted.", "check_against_measurements": {"summary": "This method's density was compared with 56 measurements on bulk silicate, aluminate and oxynitride glasses, of which 23 were new after the potential's last refit. It was 4% low on average and 11% low at worst, in the only glass with Ta, and a change between two glasses was off by 3.7% (root mean square). Only one glass had Ti, and every one with nitrogen also had Mg, Sr, Sc, Y or La. The number density is the same quantity over the known mean mass, so it has the same errors. No deposited film was compared, and nor was any gap, formation energy or coordination number.", "properties": {"density": {"bar": "met", "least_change_taken_as_resolved": "8%"}, "number density": {"bar": "met", "least_change_taken_as_resolved": "8%"}}}, "density_g_per_cm3": {"mean": 2.866, "standard_error": 0.009}, "atoms_per_nm3": {"mean": 85.197, "standard_error": 0.266}, "mean_coordination": {"mean": 4.19, "standard_error": 0.008}, "formation_energy_ev_per_atom": {"mean": -2.304, "standard_error": 0.004}, "r2scan_gap_ev": {"mean": 3.357, "standard_error": 0.138}, "hse06_gap_ev": {"mean": 4.27, "standard_error": 0.154}, "each_glass_density_g_per_cm3": [2.869, 2.868, 2.903, 2.904, 2.834, 2.898, 2.822, 2.865, 2.916, 2.888, 2.892, 2.894, 2.829, 2.851, 2.81, 2.808], "neighbours": {"Al": {"O": {"number": 2.908, "distance_angstrom": 1.837}, "N": {"number": 1.405, "distance_angstrom": 1.905}}, "Si": {"O": {"number": 1.933, "distance_angstrom": 1.658}, "N": {"number": 2.073, "distance_angstrom": 1.727}}}, "small_cells": {"asked": 6, "relaxed": 6, "with_hse06": 6, "whose_relaxation_ended_early": 0, "with_crystalline_order": 0}, "run_times": ["a learned potential's quench at 7 K/ps in LAMMPS, 4 melts to a run, 4 runs (399 to 401 atoms): 3,792 to 5,922 s each on 4 vCPUs (AMD EPYC, Intel Xeon).", "a learned potential's quench of 6 small cells in LAMMPS (83 atoms): 231 s on 4 vCPUs (Intel Xeon).", "r²SCAN relaxation, 6 runs (81 to 83 atoms): 14 to 33 s each on 16 vCPUs (AMD EPYC, Intel Xeon).", "r²SCAN single point, 6 runs (81 to 83 atoms): 6 to 9 s each on 16 vCPUs (AMD EPYC, Intel Xeon).", "HSE06 single point, 6 runs (81 to 83 atoms): 11 to 21 s each on 16 vCPUs (AMD EPYC, Intel Xeon)."]}